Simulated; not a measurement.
{"formula": "Pd8Ga2As", "space_group": "C2/m", "property": "electric field gradients and quadrupole couplings", "method": {"name": "r²SCAN", "program": "dft", "known_error": "In our tests on 74 crystals, 83 quadrupole couplings of various elements lay typically 10% from the measured ones, and within 25% four times in five, though small ones can be far off."}, "notes": ["The gradients are for atoms at rest. Vzz is the tensor's principal value of largest size. A coupling is the size of eQVzz/h, for the isotope's tabulated quadrupole moment Q (Stone, IAEA, INDC(NDS)-0833, 2021). A site's number counts its element's sites in the structure's order."], "caution": "Some of these results are doubtful; see the notes after them.", "values": {"sites": {"Pd1": {"Vzz_1e21_V_per_m2": null}, "Pd2": {"Vzz_1e21_V_per_m2": null}, "Pd3": {"Vzz_1e21_V_per_m2": null}, "Pd4": {"Vzz_1e21_V_per_m2": null}, "Ga": {"Vzz_1e21_V_per_m2": 2.86, "asymmetry": 0.11, "isotope": "69Ga", "quadrupole_coupling_size_MHz": 11.8, "highest_NQR_line_MHz": 5.92}, "As": {"Vzz_1e21_V_per_m2": -2.94, "asymmetry": 0.72, "Vzz_axis": "at 27° to its shortest bond (to Pd)", "isotope": "75As", "quadrupole_coupling_size_MHz": 22.1, "highest_NQR_line_MHz": 12.0}}}, "structure": {"cell": {"a": 15.237, "b": 4.108, "c": 5.581, "beta": 106.71}, "sites": [["Pd", "4i", 0.0982, 0, 0.4431], ["Pd", "4i", 0.1571, 0, 0.9652], ["Pd", "4i", 0.2892, 0, 0.6944], ["Pd", "4i", 0.4752, 0, 0.234], ["Ga", "4i", 0.3167, 0, 0.283], ["As", "2a", 0, 0, 0]], "relaxed_in": "r²SCAN", "starting_structure": "a calculated one from the Alexandria database"}, "ground_state": {"method": "r²SCAN", "program": "dft", "energy_above_hull_meV_per_atom": 21, "magnetic_order": "none"}, "notes_on_the_results": {"notes": ["In 10²¹ V/m², Vzz comes out as −3.52 (asymmetry 0.18) at Pd1, +2.16 (asymmetry 0.49) at Pd2, +1.51 (asymmetry 0.79) at Pd3 and −3.46 (asymmetry 0.81) at Pd4. That isn't given as a value, since it's what is left of large parts that cancel, on which our codes have disagreed.", "By Löwdin's projections, As's p orbital along the axis of Vzz holds 1.18 electrons, and the two across it 1.14 each on average. These counts move charge from anions to cations, so they compare only between sites with like neighbours, and to about 0.03 electron. In our tests an imbalance of under 0.2 electron followed the gradient poorly.", "At Ga, a coarser mesh of k-points may change the gradient by up to a quarter, or by 0.04 × 10²¹ V/m² where it is small.", "Where the asymmetry is near 1, Vzz's sign and axis say little."]}, "run_times": {"this_property": ["r²SCAN single point with electric field gradients, 2 runs (11 atoms): 19 s (576 k-points) and 32 s (1,296 k-points) on 16 vCPUs (AMD EPYC).", "r²SCAN single point (11 atoms, 576 k-points): 23 s on 16 vCPUs (AMD EPYC).", "Together these used 20 vCPU-minutes."]}}